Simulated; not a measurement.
{"formula": "Mg2Ga9Sn", "space_group": "P4/mmm", "property": "relaxed structure and formation energy", "method": {"name": "r²SCAN", "program": "dft", "known_error": "On alloys and other crystals with few anions or none in our tests, it missed measured formation enthalpies by 0.05 eV per atom and volumes by 1.5% on average. Its competing phases and elements may have used any of our builds. Put on one zero, their energies agreed within 0.13 meV per atom in nine of ten, but about one magnetic run in fifty ended in another state."}, "notes": ["A learned potential took the relaxation's first steps, and DFT finished it. No distortion of lower symmetry was looked for, except any that an order of spins or orbitals brings, so the crystal may be unstable against one.", "The values with spin–orbit coupling rest on a further run, with no atom moved. All the others leave it out.", "The hull is built from a list of measured and predicted phases of these elements, in the same method. Most of those were relaxed by a learned potential and then loosely by DFT, which in a few left the potential's cell as it was.", "The states at the Fermi level are averaged over about 0.1 eV.", "A label such as Ga1 counts that element's sites, in the structure's order.", "The formation energy is relative to hcp Mg, α-Ga and grey Sn.", "Our list of phases has no other structure of this formula, so none was compared.", "r²SCAN puts grey tin, the reference for Sn, about 0.1 eV per atom too far below white tin, the metal (against the real difference in Mehl et al., arXiv:2010.07168). So a metal's formation energy can be about 0.1 eV too high for each Sn atom, as our fit to measured intermetallics also finds, with a wide scatter. That changes its energy above the hull only where elemental Sn is a competing phase."], "values": {"formation_energy_eV_per_atom": 0.046, "energy_above_hull_meV_per_atom": 126, "cohesive_energy_eV_per_atom": 2.64, "band_gap_eV": 0.0, "states_at_fermi_level_per_eV_per_atom": 0.35, "unenhanced_sommerfeld_coefficient_mJ_per_K2_per_mol_of_atoms": 0.82, "density_g_per_cm3": 5.87, "volume_Å3_per_atom": 18.74, "magnetic_order": "none", "formation_energy_with_spin_orbit_eV_per_atom": 0.048, "band_gap_with_spin_orbit_eV": 0.0, "states_at_fermi_level_with_spin_orbit_per_eV_per_atom": 0.35, "dimensions_of_bonding": 3, "is_polar": false, "nearest_neighbours_Å": {"Mg–Ga": 2.91, "Ga–Ga": 2.93, "Ga–Sn": 2.96}, "neighbours": {"Mg": "12 Ga (4 at 2.91, 4 at 2.95 and 4 at 2.96 Å) [cuboctahedron]", "Ga1": "4 Sn at 2.96 Å and 8 Ga at 3.12 Å [cuboctahedron]", "Ga2": "4 Mg at 2.91 Å and 8 Ga (4 at 2.94 and 4 at 2.96 Å) [cuboctahedron]", "Ga3": "8 Ga (4 at 2.93 and 4 at 2.94 Å) and 4 Mg at 2.96 Å [cuboctahedron]", "Ga4": "8 Ga (2 at 2.93, 4 at 2.96 and 2 at 3.12 Å), 2 Mg at 2.95 Å and 2 Sn at 3.12 Å [cuboctahedron]", "Sn": "12 Ga (4 at 2.96 and 8 at 3.12 Å) [cuboctahedron]"}, "lowest_mixture_of_other_formulas": [{"formula": "Mg2Ga5", "space_group": "I4/mmm", "share_of_atoms": 0.583, "formation_energy_eV_per_atom": -0.137, "structure_is_from": "the Materials Project"}, {"formula": "Ga", "share_of_atoms": 0.333}, {"formula": "Sn", "share_of_atoms": 0.083}], "energy_above_that_mixture_meV_per_atom": 126}, "structure": {"cell": {"a": 4.183, "c": 12.85}, "sites": [["Mg", "2g", 0, 0, 0.3422], ["Ga", "1c", 0.5, 0.5, 0], ["Ga", "2e", 0, 0.5, 0.5], ["Ga", "2h", 0.5, 0.5, 0.3397], ["Ga", "4i", 0, 0.5, 0.1801], ["Sn", "1a", 0, 0, 0]], "relaxed_in": "r²SCAN", "before_relaxation": {"source": "a calculated one from the Alexandria database", "space_group": "P4/mmm", "cell": {"a": 4.296, "c": 12.602}, "sites": [["Mg", "2g", 0, 0, 0.3403], ["Ga", "1c", 0.5, 0.5, 0], ["Ga", "2e", 0, 0.5, 0.5], ["Ga", "2h", 0.5, 0.5, 0.3438], ["Ga", "4i", 0, 0.5, 0.1775], ["Sn", "1a", 0, 0, 0]]}}, "notes_on_the_results": {"notes": ["No moments survive from a start with parallel spins."]}, "run_times": {"relaxation_and_ground_state": ["The learned potential PET-MAD, first guess at the structure, which DFT may not use (12 atoms): 16 s on 4 vCPUs (AMD EPYC).", "r²SCAN single point, 3 runs (12 atoms): from 8 s (144 k-points, light settings) to 13 s (144 k-points, spin-polarised, light settings) on 4 vCPUs (AMD EPYC), summing to 33 s.", "r²SCAN relaxation, 2 runs (12 atoms): 14 s (243 k-points, 8 steps) and 26 s (392 k-points, 12 steps) on 16 vCPUs (AMD EPYC).", "r²SCAN single point with band energies (12 atoms, 196 k-points, bands at 121 k-points): 10 s on 16 vCPUs (AMD EPYC).", "r²SCAN single point with density of states (12 atoms, 147 k-points, 1,176-point k-mesh for the density of states): 11 s on 16 vCPUs (Intel Xeon).", "r²SCAN+SOC single point with density of states (12 atoms, 147 k-points, 1,176-point k-mesh for the density of states): 38 s on 16 vCPUs (AMD EPYC).", "Together these used 30 vCPU-minutes."]}}